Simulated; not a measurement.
{"formula": "Hf0.762Mo0.238S2", "space_group": "P-3m1", "property": "random alloy", "of": {"alloy": "Hf1-xMoxS2", "x": 0.238}, "method": {"name": "r²SCAN+rVV10 on a special quasirandom cell of 63 atoms, at 0 K and without the entropy of mixing", "program": "The DFT code, and icet 4.0 for the arrangement", "known_error": "We have no test on such alloys, and in our tests on eight alloys of two metals, the mixing energy missed the measured or fitted one by 17 meV per atom on average, and by 48 in Cu–Au."}, "notes": ["In our tests on metals, r²SCAN made strong magnets' moments 14% too large on average, and gave moments to many that have no magnetic order, which can also shift a mixing energy.", "Without a U, r²SCAN's gap in a compound with moments on an open d shell can be several times too narrow, or missing.", "The distances are means over each shared site's 6 nearest atoms.", "The formation energy is relative to hcp Hf, bcc Mo and orthorhombic S₈."], "caution": "Some of these results are doubtful; see the notes after them.", "values": {"mixing_energy_meV_per_atom": 35.6, "interaction_parameter_eV_per_shared_site": 0.589, "formation_energy_eV_per_atom": -1.507, "net_spin_moment_μB_per_atom": 0.1, "mean_sizes_of_spin_moments_in_atomic_spheres_μB": {"Mo": 0.72}, "density_g_per_cm3": 5.75, "volume_Å3_per_atom": 21.47, "volume_above_vegards_law_percent": 1.0, "mean_nearest_neighbour_distances_Å": {"Hf–S": 2.53, "Mo–S": 2.48}}, "structure": {"cell": {"a": 3.557, "c": 5.878}, "sites": [[{"Hf": 0.762, "Mo": 0.238}, "1a", 0, 0, 0], ["S", "2d", "1/3", "2/3", 0.2475]], "relaxed_in": "r²SCAN+rVV10", "starting_structure": "one between the relaxed HfS2 and MoS2, both begun in the structure of HfS2, which is a calculated one from the Materials Project"}, "ground_state": {"method": "r²SCAN+rVV10", "program": "dft", "energy_above_hull_meV_per_atom": 105}, "notes_on_the_results": {"notes": ["The cell has no gap in r²SCAN+rVV10, so HSE06 wasn't run.", "By a learned potential, MoS2 would distort in this structure and gain 77 meV per atom. Its energy and volume leave that out, while the alloy's cell was free to distort, so the mixing energy may be too low, and the departure from Vegard's law may be the distortion's.", "Among measured and predicted phases the hull is of HfS2 (P-3m1) and MoS2 (P6_3/mmc), and lies 69 meV per atom below the end members in this structure, from which the mixing energy is taken.", "The mixing energy takes the end members on the cell's own k-points, and would be 35.5 meV per atom with them on their usual meshes. In our tests on small cells of metals, the k-points left errors of up to 4 meV per atom in the mixing energy.", "Neither end member was found to have moments, and the cell was started with parallel spins on Mo. Another cell, which was started without spin, gave a mixing energy of 43.1 meV per atom, at x = 0.238. No other start was tried, so a lower state may exist.", "Two Mo atoms in the cell lie only 2.86 Å apart, against 3.47 for the nearest two of Hf, so its values may be those of bonded pairs.", "The structure is the supercell's average, in HfS2's symmetry, and the atoms lie up to 0.39 Å from its sites. A learned potential took the relaxation's first steps, and DFT finished it."]}, "run_times": {"this_property": ["r²SCAN+rVV10 single point, 2 runs (3 atoms): 5 s (144 k-points) and 11 s (196 k-points, spin-polarised) on 4 vCPUs.", "r²SCAN+rVV10 relaxation, 2 runs (3 atoms): 4 s (196 k-points, 6 steps) and 17 s (700 k-points, 5 steps) on 4 vCPUs.", "r²SCAN+rVV10 single point with band energies, 3 runs (3 atoms, 196 k-points): from 5 s (bands at 70 k-points) to 6 s (bands at 119 k-points) on 4 vCPUs (AMD EPYC), summing to 16 s.", "r²SCAN+rVV10+SOC single point with band energies (3 atoms, 144 k-points, bands at 11 k-points): 6 s on 4 vCPUs (AMD EPYC).", "The learned potential PET-MAD, first guess at the structure, which DFT may not use (3 atoms): 14 s on 4 vCPUs (Intel Xeon).", "r²SCAN+rVV10 single point, 10 runs: from 5 s (3 atoms, 726 k-points, light settings) to 25 s (3 atoms, 1,680 k-points) on 4 vCPUs (AMD EPYC), summing to 99 s.", "r²SCAN+rVV10 single point, 4 runs: from 6 s (6 atoms, 432 k-points, spin-polarised, light settings) to 10 min (63 atoms, 80 k-points, spin-polarised) on 16 vCPUs, summing to 14 min.", "r²SCAN+rVV10 relaxation, 3 runs (3 atoms): from 8 s (288 k-points, 5 steps) to 12 s (972 k-points, 8 steps) on 4 vCPUs (AMD EPYC), summing to 28 s.", "r²SCAN+rVV10 relaxation, 3 runs: from 13 s (3 atoms, 4,356 k-points, 7 steps) to 7.6 min (63 atoms, 36 k-points, spin-polarised, 6 steps) on 16 vCPUs (AMD EPYC), summing to 11 min.", "r²SCAN+rVV10 single point with band energies (3 atoms, 1,029 k-points, bands at 452 k-points): 11 s on 4 vCPUs (AMD EPYC).", "r²SCAN+rVV10 single point with band energies, 4 runs (63 atoms, 80 k-points, spin-polarised): from 12 min (bands at 45 k-points) to 19 min (bands at 126 k-points) on 16 vCPUs (AMD EPYC), summing to 59 min.", "The learned potential PET-OMat, relaxations of the shaken end members, with the choice of their supercell (63 atoms): 56 s on 4 vCPUs (AMD EPYC).", "icet and the learned potential PET-OMat, search for a special quasirandom structure, and its relaxation to start DFT from (63 atoms): 52 s on 4 vCPUs (AMD EPYC).", "r²SCAN+rVV10 relaxation, unconverged, 2 runs (63 atoms, 36 k-points, 6 steps): 6.0 min and 8.4 min (spin-polarised) on 16 vCPUs (AMD EPYC).", "Together these used 27 vCPU-hours.", "Of these, the runs added for a random alloy's supercell (methods run: r²SCAN+rVV10, a learned potential) used 27 vCPU-hours.", "A calculation may also rest on runs that weren't added for it.", "Its runs, timed or not, include those on its pure end members."]}}